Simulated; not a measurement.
{"formula": "La3Ir7Cu2", "space_group": "R-3m", "property": "Bader charges", "method": {"name": "r²SCAN, with Bader's analysis of the density", "program": "our DFT code", "known_error": "In our tests on over 100 crystals, our DFT code's and VASP's mean charges of an element differed by 0.01 e in the median, and by about 0.3 e at most, in perchlorates, where our DFT code's match a calculation with all the electrons."}, "notes": ["Sites are numbered by element in the order of the structure's list, and are given only where an element's atoms differ by 0.05 e or more.", "A Bader charge is not an oxidation state: in a salt it's usually smaller, and in an alloy it also counts how the atoms share the space.", "Our own script averages the atoms' charges, and gives any maximum of the density on a bond between two like atoms of a non-metal or metalloid to those atoms.", "Electrons between the atoms, as in an electride, count as an atom's unless the density has a maximum there.", "The values leave out spin–orbit coupling."], "structure": {"cell": {"a": 5.393, "c": 25.58}, "sites": [["La", "3a", 0, 0, 0], ["La", "6c", 0, 0, 0.14], ["Ir", "3b", 0, 0, 0.5], ["Ir", "18h", 0.1648, 0.8352, 0.2529], ["Cu", "6c", 0, 0, 0.3341]], "relaxed_in": "r²SCAN", "starting_structure": "a calculated one from the Alexandria database"}, "values": {"mean_charges_e": {"La": 1.56, "Ir": -0.7, "Cu": 0.1}, "charges_of_unlike_sites_e": {"La1": 1.66, "La2": 1.51}, "mean_basin_volumes_Å3": {"La": 18.9, "Ir": 19.2, "Cu": 11.9}}, "ground_state": {"method": "r²SCAN", "program": "our DFT code", "energy_above_hull_meV_per_atom": 0, "magnetic_order": "none"}, "run_times": {"this_property": ["Our DFT code, r²SCAN single point with Bader charges (12 atoms, 500 k-points): 42 s on 4 vCPUs (AMD EPYC)."]}}